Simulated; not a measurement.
{"formula": "C5H6N10O", "space_group": "P-1", "property": "effective masses", "method": {"name": "r²SCAN+rVV10 without spin–orbit coupling or phonons, as the bare bands' conductivity masses, averaged over each edge's carriers at 300 K", "program": "The DFT code and BoltzTraP2 26.3.1"}, "notes": ["A carrier's mass is the harmonic mean over directions.", "The distance to the next band is the least at one k-point, among the states within 0.1 eV of the edge.", "A density-of-states mass gives the effective density of states at 300 K, and can lie under the conductivity mass where a band isn't parabolic.", "Values are capped at 50 mₑ. A heavier mass is only rough, and the interpolation's noise can make it far too light.", "Coordinates of k are in the reciprocal axes of the conventional cell.", "The remaining notes are on the crystal's structure and ground state.", "In a crystal of molecules, the gap in r²SCAN+rVV10 was typically 35 to 45% narrower than by G₀W₀ in our tests."], "values": {"electron_mass_mₑ": 13, "electron_masses_by_direction_mₑ": {"at 2° from b": 5.3, "at 19° from [10−1]": 31, "at 17° from the normal to the bc plane": "over 50"}, "electron_density_of_states_mass_mₑ": 11, "effective_density_of_conduction_states_at_300_K_per_cm3": 9.6e+20, "conduction_bottom_at": "zone-boundary point k = (0.5, 0.5, −0.5)", "distance_to_the_next_conduction_band_eV": 0.21, "hole_mass_mₑ": "over 50", "hole_masses_by_direction_mₑ": {"at 20° from [1−1−1]": 39, "at 16° from the normal to the bc plane": "over 50", "at 17° from [1−11]": "over 50"}, "hole_density_of_states_mass_mₑ": 22, "effective_density_of_valence_states_at_300_K_per_cm3": 2.6e+21, "valence_top_at": "zone-boundary point k = (0.5, 0, −0.5)", "distance_to_the_next_valence_band_eV": 0.05}, "structure": {"cell": {"a": 6.743, "b": 8.048, "c": 8.45, "alpha": 109.57, "beta": 109.63, "gamma": 92.27}, "sites": [["C", "2i", 0.039, 0.4064, 0.2077], ["C", "2i", 0.0378, 0.8311, 0.3541], ["C", "2i", 0.067, 0.7665, 0.498], ["C", "2i", 0.1616, 0.1583, 0.7723], ["C", "2i", 0.2203, 0.6859, 0.7277], ["H", "2i", 0.2335, 0.4906, 0.1107], ["H", "2i", 0.3385, 0.3687, 0.2411], ["H", "2i", 0.369, 0.2875, 0.7166], ["H", "2i", 0.4772, 0.2411, 0.9059], ["H", "2i", 0.4563, 0.7095, 0.4804], ["H", "2i", 0.4898, 0.087, 0.3616], ["O", "2i", 0.1018, 0.9405, 0.1763], ["N", "2i", 0.0051, 0.666, 0.6794], ["N", "2i", 0.0951, 0.2857, 0.465], ["N", "2i", 0.1192, 0.0897, 0.8808], ["N", "2i", 0.1443, 0.573, 0.9002], ["N", "2i", 0.1948, 0.8921, 0.319], ["N", "2i", 0.2403, 0.4588, 0.2201], ["N", "2i", 0.2628, 0.7519, 0.6114], ["N", "2i", 0.3141, 0.6314, 0.8589], ["N", "2i", 0.3612, 0.2008, 0.7785], ["N", "2i", 0.4667, 0.7801, 0.6089]], "relaxed_in": "r²SCAN+rVV10", "starting_structure": "a measured one from the Crystallography Open Database"}, "ground_state": {"method": "r²SCAN+rVV10", "program": "dft", "energy_above_hull_meV_per_atom": 375, "magnetic_order": "none"}, "notes_on_the_results": {"notes": ["Electrons, whose edge lies at the zone-boundary point k = (0.5, 0.5, −0.5): 5.29 mₑ at 2° from b, 31.4 at 19° from [10−1] and 84 at 17° from the normal to the bc plane, with a harmonic mean of 12.9. Their density-of-states mass, with all bands and valleys, is 11.4 mₑ. At the edge's own wavevector, the next band lies 0.38 eV higher. Among the states within 0.1 eV of the edge, that vertical distance falls to about 0.21 eV.", "Holes, whose edge lies at the zone-boundary point k = (0.5, 0, −0.5): 39.2 mₑ at 20° from [1−1−1], 110 at 16° from the normal to the bc plane and 180 at 17° from [1−11], with a harmonic mean of 75. Their density-of-states mass, with all bands and valleys, is 22.1 mₑ. At the edge's own wavevector, the next band lies 0.11 eV lower. Among the states within 0.1 eV of the edge, that vertical distance falls to about 0.05 eV."], "on_the_method": {"known_error": "We have no test on crystals of molecules or on bands as narrow as its electrons' and holes', whose masses depend strongly on the functional, and whose real carriers often hop as small polarons."}}, "run_times": {"this_property": ["r²SCAN+rVV10 single point with band energies, 4 runs (44 atoms, 36 k-points): from 15 s (bands at 76 k-points) to 38 s (bands at 320 k-points) on 16 vCPUs (AMD EPYC), summing to 94 s.", "BoltzTraP2, band interpolation and Boltzmann transport (44 atoms, 4 bands, 348 irreducible k-points): 4 s on 4 vCPUs (AMD EPYC).", "Together these used 25 vCPU-minutes."]}}